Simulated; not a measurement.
{"material": "amorphous As₈Se₆₅Te₂₇", "family": "infrared chalcogenide glasses", "design": {"base": "Se", "second": "Te", "second_percent": 27, "third": "As", "third_percent": 8, "fourth": null, "fourth_percent": 0}, "nominal_atomic_percent": {"As": 8.0, "Se": 65.0, "Te": 27.0}, "method": "One cell of this glass, which learned potentials quenched from the melt and DFT then relaxed. One cell's values scatter about the glass's. The melts were cooled under a load, which was chosen to bring six trial glasses near their measured densities. So fast a quench leaves more disorder than a real glass has, and the composition may really crystallise or unmix. VASP then calculated the cells in r²SCAN+rVV10 at one k-point, without spin. A cell counts as relaxed if no force is over 0.15 eV/Å. A learned potential proposes how the ions follow a strain or a field, and directions in which it slides are pinned. That can leave one cell's modulus a fifth too high. The moduli are Voigt's averages, an upper bound. Neighbours are counted within 0.4 Å of the sum of their covalent radii but not across four-membered rings, and their means are over the atoms. The mean bond length averages each kind of bond's median. The formation energy is from the elements' crystals and molecules, whose runs had their own cutoff and k-meshes, with no correction. The electrons' responses are plain r²SCAN's. The spectrum is of independent electrons on a finer mesh, with the empty bands raised by HSE06's shift. Tauc's line is fitted where α is 100,000 to 400,000 per cm. The index is at 1550 nm, from that spectrum alone. The index leaves out the defects' absorption, below the Tauc gap or under 0.25 eV in r²SCAN. A nearly gapless cell's index can be a fifth from the others'.", "check_against_measurements": {"summary": "Against measurements on chalcogenide films and glasses, this method's mean error, and its root-mean-square error in a change, were: density 3% low and 4% (32 cases, and 1 with no value); Young's modulus 14% low and 20% (32 cases); index 7% high and 11% (18 cases); dielectric constant κ 4% high and 24% (8 cases, and 2 with no value); Tauc gap 22% low and 29% (27 cases). Over amorphous materials of all sorts, they were 1% high and 2% for 50 bond lengths, and 1% high and 13% for 53 coordination numbers. Between like materials the Tauc gap did no better than predicting no change. There were too few cases to judge dielectric constant κ. No formation energy or thermal conductivity was compared.", "properties": {"density": {"bar": "met", "least_change_taken_as_resolved": "10%"}, "Young's modulus": {"bar": "missed, with an error in a change of 20%, against a bar of 13% and 44% for predicting no change", "least_change_taken_as_resolved": "22%"}, "refractive index": {"bar": "missed, with an error in a change of 11%, against a bar of 3.5% and 22% for predicting no change", "least_change_taken_as_resolved": "13%"}, "mean bond length": {"bar": "missed, with an error in a change of 2.7% among films, against a bar of 2% and 22% for predicting no change", "least_change_taken_as_resolved": "4%"}, "mean coordination number": {"bar": "missed, with an error in a change of 13% (15% among films), against a bar of 10% and 69% for predicting no change", "least_change_taken_as_resolved": "17%"}}, "failed": {"Tauc gap, between like materials": "an error in a change of 29%, against a bar of 9% and 24% for predicting no change"}}, "atoms_in_the_cell": {"As": 8, "Se": 65, "Te": 27}, "density_g_per_cm3": 4.741, "youngs_modulus_gpa": 12.242, "mean_coordination": 2.1, "mean_bond_length_angstrom": 2.51, "formation_energy_ev_per_atom": 0.076, "bulk_modulus_gpa": 12.595, "shear_modulus_gpa": 4.575, "failures": [], "structure_from_the_learned_potential": {"cubic_cell_side_angstrom": 14.696, "positions_angstrom": {"As": [[8.442, 11.828, 12.531], [8.648, 11.371, 4.759], [12.65, 4.777, 3.499], [0.722, 7.9, 8.777], [5.643, 8.977, 1.705], [0.333, 0.177, 8.028], [6.766, 0.325, 1.746], [7.825, 4.023, 1.797]], "Se": [[9.438, 6.979, 10.904], [12.341, 4.729, 1.098], [3.659, 9.875, 0.551], [11.542, 7.285, 8.064], [13.397, 8.119, 14.643], [8.02, 9.74, 13.688], [7.506, 3.294, 4.126], [8.162, 6.51, 6.718], [3.398, 10.607, 9.347], [9.952, 6.578, 13.157], [10.443, 5.536, 4.149], [5.187, 0.475, 13.137], [4.542, 7.401, 3.212], [0.134, 12.566, 8.928], [9.631, 11.497, 6.962], [9.481, 11.375, 10.378], [4.586, 11.907, 12.456], [1.202, 5.725, 3.567], [4.068, 9.624, 12.958], [5.882, 10.85, 3.129], [9.628, 9.336, 3.937], [0.376, 13.731, 12.799], [6.812, 13.822, 5.943], [4.222, 1.295, 4.346], [8.253, 8.645, 7.668], [1.584, 4.782, 10.24], [2.702, 6.471, 9.046], [14.568, 5.266, 0.557], [9.169, 6.032, 2.26], [2.77, 0.431, 8.105], [1.45, 13.849, 0.192], [4.678, 13.851, 1.484], [0.366, 10.475, 2.687], [5.207, 3.44, 4.463], [2.792, 6.49, 12.713], [6.451, 11.727, 11.086], [5.879, 5.959, 6.867], [12.927, 5.951, 9.455], [0.353, 14.507, 5.591], [11.963, 14.582, 7.938], [2.873, 6.441, 0.42], [12.418, 2.308, 10.614], [4.596, 5.069, 12.262], [0.954, 3.134, 0.433], [2.154, 5.864, 5.73], [6.025, 5.433, 1.269], [6.648, 1.842, 14.52], [0.589, 8.68, 11.054], [9.862, 0.986, 13.434], [3.292, 0.918, 2.212], [13.84, 6.841, 3.819], [13.603, 9.55, 5.691], [13.019, 11.171, 11.939], [7.904, 13.094, 0.991], [2.66, 10.677, 3.407], [9.164, 2.554, 7.267], [13.641, 11.843, 5.559], [6.949, 0.962, 9.794], [12.852, 1.026, 1.328], [1.993, 9.697, 7.744], [6.437, 6.336, 12.848], [3.229, 8.796, 4.655], [1.895, 12.268, 10.415], [10.254, 3.108, 11.072], [5.027, 1.576, 11.147]], "Te": [[14.13, 3.019, 12.623], [11.585, 12.278, 13.813], [11.735, 12.71, 3.801], [5.985, 2.068, 7.737], [11.586, 10.285, 2.462], [5.46, 12.314, 7.554], [3.534, 4.058, 0.966], [13.278, 7.164, 11.765], [6.923, 7.609, 10.626], [9.18, 14.024, 7.105], [12.583, 9.59, 8.168], [0.115, 10.192, 0.124], [3.183, 13.233, 6.408], [14.541, 2.202, 4.811], [11.249, 9.577, 11.0], [2.429, 3.402, 6.584], [14.143, 13.57, 1.895], [11.924, 1.504, 3.964], [11.471, 14.372, 11.941], [0.32, 3.566, 8.327], [10.416, 8.922, 14.341], [6.825, 9.576, 5.301], [9.463, 4.429, 9.006], [1.083, 1.145, 11.531], [11.736, 2.156, 6.893], [5.606, 4.598, 8.972], [10.209, 14.486, 1.057]]}}, "structure_relaxed_by_dft": {"cubic_cell_side_angstrom": 14.759, "positions_angstrom": {"As": [[8.361, 12.111, 12.408], [8.619, 11.316, 4.893], [12.784, 4.81, 3.499], [0.809, 7.685, 8.822], [5.423, 9.498, 2.06], [0.351, 14.636, 7.682], [6.804, 0.462, 1.914], [7.852, 4.171, 1.875]], "Se": [[9.487, 7.274, 10.788], [12.443, 4.699, 1.088], [3.691, 10.691, 0.708], [11.693, 7.061, 7.97], [13.36, 8.289, 14.403], [8.119, 10.039, 13.608], [7.744, 3.538, 4.261], [8.073, 6.742, 6.76], [3.342, 10.685, 9.495], [10.091, 6.758, 12.974], [10.603, 5.787, 4.052], [5.393, 0.274, 13.454], [4.06, 7.887, 3.281], [0.084, 12.254, 8.256], [9.715, 11.518, 7.037], [9.457, 11.427, 10.344], [4.439, 12.202, 12.224], [1.391, 5.433, 3.802], [4.065, 10.058, 13.216], [5.526, 11.278, 3.625], [9.04, 9.091, 4.121], [1.112, 13.143, 13.121], [7.083, 14.0, 5.787], [4.473, 1.635, 4.644], [8.168, 8.761, 7.962], [1.762, 4.569, 10.654], [2.717, 6.213, 9.271], [14.682, 5.178, 0.503], [9.49, 6.026, 2.011], [2.847, 0.044, 7.95], [1.511, 13.905, 0.577], [4.649, 14.124, 1.864], [0.045, 10.278, 2.23], [5.456, 3.775, 4.62], [3.02, 6.603, 12.682], [6.367, 11.789, 10.975], [5.84, 6.06, 7.185], [13.182, 5.821, 9.36], [0.447, 14.412, 5.253], [12.256, 14.617, 7.782], [2.851, 6.651, 0.382], [12.134, 2.258, 10.932], [4.917, 5.277, 12.545], [1.106, 3.145, 0.566], [2.14, 5.57, 6.053], [6.133, 5.778, 1.691], [6.581, 1.958, 0.019], [0.501, 8.619, 11.017], [9.592, 0.919, 13.355], [3.348, 1.174, 2.613], [14.19, 6.74, 3.742], [13.576, 9.548, 5.405], [13.119, 11.311, 11.783], [7.775, 13.224, 1.02], [1.949, 10.997, 3.371], [9.326, 2.507, 7.617], [13.379, 11.814, 5.249], [7.179, 1.075, 10.107], [12.835, 0.994, 1.222], [2.314, 9.4, 7.869], [6.596, 6.818, 13.07], [2.73, 9.217, 4.69], [1.444, 12.123, 10.127], [10.287, 3.631, 11.349], [5.092, 1.176, 11.382]], "Te": [[14.606, 2.391, 13.059], [11.603, 12.256, 13.619], [11.225, 12.3, 3.579], [5.961, 2.074, 8.144], [11.117, 9.791, 2.615], [5.723, 12.552, 7.272], [3.861, 4.459, 1.064], [13.236, 7.09, 11.66], [6.901, 7.821, 10.699], [9.708, 14.05, 6.732], [12.632, 9.422, 7.868], [0.801, 9.566, 14.572], [3.34, 13.322, 5.946], [14.557, 2.095, 4.626], [11.333, 9.689, 10.859], [2.36, 3.083, 6.857], [14.064, 13.52, 1.709], [12.0, 1.387, 3.722], [11.191, 14.643, 11.612], [0.544, 3.019, 8.921], [10.611, 9.388, 14.023], [6.459, 9.878, 5.752], [9.56, 4.595, 9.041], [1.321, 0.58, 11.7], [11.82, 2.188, 6.861], [5.781, 4.658, 9.285], [10.071, 14.494, 0.845]]}}, "run_times": ["melt and quench on a learned NEP in LAMMPS, and an anneal on PET-MAD-S 1.6, 6 runs (100 atoms): 1,087 to 1,155 s each on 4 vCPUs (AMD EPYC).", "r²SCAN+rVV10 relaxation in VASP, 6 runs (100 atoms): 2,101 to 3,347 s each on 16 vCPUs (AMD EPYC).", "r²SCAN response to a field in VASP, 3 runs (100 atoms): 3,262 to 6,682 s each on 16 vCPUs (AMD EPYC).", "r²SCAN+rVV10 elastic constants in VASP, 5 runs (100 atoms): 1,095 to 2,572 s each on 16 vCPUs (AMD EPYC).", "HSE06 levels in VASP, 3 runs (100 atoms): 244 to 383 s each on 16 vCPUs (AMD EPYC).", "r²SCAN optical spectrum in VASP, 3 runs (100 atoms): 394 to 1,042 s each on 16 vCPUs (AMD EPYC, Intel Xeon).", "r²SCAN+rVV10 force constants in VASP, 2 runs (100 atoms): 674 to 761 s each on 16 vCPUs (AMD EPYC)."]}